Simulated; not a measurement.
{"material": "amorphous Sn₅₆Si₃₀In₁₄ oxide", "nominal_atomic_percent": {"In": 4.78, "O": 65.87, "Si": 10.24, "Sn": 19.11}, "how_its_cells_were_made": "The learned potential PET-MAD-S 1.6 cooled 6 melts of about 99 atoms (starting temperature 3400 to 4100 K) at 75 to 90 K/ps, with its pressure corrected to DFT's, to 45% of their starting temperature, and then to 300 K in a few ps. VASP, in r²SCAN+rVV10 without spin, then relaxed each glass's atoms and volume at 0 K. Springs kept the hot anions from pairing. So fast a quench leaves more disorder than a real glass has, and the composition may really crystallise or unmix.", "cell": "Number 3 of 6. One cell's values scatter about the glass's.", "atoms_in_the_cell": {"In": 4, "O": 66, "Si": 11, "Sn": 19}, "structure": {"method": "A learned potential's quench, last relaxed in r²SCAN+rVV10 by our DFT code.", "cubic_cell_side_angstrom": 10.802, "positions_angstrom": {"In": [[5.56, 1.07, 3.61], [10.33, 3.07, 6.45], [5.9, 2.85, 0.15], [7.15, 7.7, 5.04]], "O": [[3.99, 2.42, 7.51], [0.44, 7.25, 3.97], [4.52, 10.19, 2.51], [7.95, 6.7, 0.79], [0.24, 3.84, 4.62], [4.9, 1.2, 9.82], [9.82, 0.16, 1.98], [1.9, 9.78, 2.9], [1.83, 1.41, 3.36], [6.42, 0.08, 5.61], [7.25, 0.0, 8.79], [4.01, 6.17, 5.59], [1.15, 4.52, 9.74], [7.41, 0.55, 2.75], [0.16, 7.24, 8.42], [8.94, 9.9, 7.2], [7.03, 6.65, 6.9], [4.0, 10.69, 5.1], [4.85, 10.41, 7.7], [7.8, 9.53, 0.52], [1.9, 1.56, 6.01], [8.62, 3.22, 3.07], [2.88, 6.05, 0.77], [2.28, 0.66, 0.38], [9.42, 7.31, 6.15], [7.87, 5.4, 9.33], [9.96, 1.48, 7.62], [10.23, 0.66, 9.96], [9.12, 6.15, 3.42], [3.25, 8.86, 0.84], [6.4, 2.96, 4.45], [10.09, 5.0, 7.41], [8.67, 1.88, 5.4], [10.8, 10.78, 4.87], [1.68, 1.51, 8.6], [6.79, 4.59, 0.98], [6.52, 5.8, 4.18], [8.17, 8.13, 9.07], [5.3, 7.45, 9.05], [3.25, 6.09, 8.44], [5.33, 8.45, 6.03], [5.37, 9.68, 10.27], [1.61, 3.69, 7.16], [4.66, 5.03, 2.57], [6.65, 2.23, 7.54], [9.31, 4.25, 0.44], [3.79, 3.05, 4.53], [2.38, 5.41, 3.59], [0.6, 9.97, 8.07], [1.69, 8.86, 5.72], [0.02, 2.41, 1.4], [6.81, 8.13, 2.93], [5.37, 3.89, 9.28], [0.32, 6.03, 1.6], [5.32, 7.16, 0.77], [4.9, 1.82, 1.69], [7.7, 1.86, 0.08], [1.22, 6.07, 6.08], [2.36, 8.46, 9.25], [2.26, 3.81, 1.82], [8.61, 4.37, 5.47], [10.64, 8.92, 10.32], [5.42, 4.47, 6.77], [8.56, 9.18, 4.56], [3.56, 7.78, 3.37], [9.84, 8.37, 2.05]], "Si": [[5.64, 10.77, 9.06], [8.08, 5.18, 0.11], [3.11, 5.23, 2.1], [8.04, 3.15, 4.55], [10.3, 6.96, 2.6], [2.41, 2.29, 7.36], [0.8, 8.63, 9.07], [5.1, 10.05, 6.14], [0.28, 0.73, 8.58], [3.31, 9.05, 2.44], [5.4, 3.2, 7.84]], "Sn": [[0.93, 0.57, 1.75], [1.31, 5.51, 8.04], [1.97, 3.31, 3.87], [8.78, 6.51, 7.96], [6.72, 8.02, 10.46], [5.05, 4.55, 4.72], [1.97, 10.73, 4.85], [8.98, 9.91, 9.74], [2.35, 7.12, 4.82], [3.62, 7.32, 10.26], [7.89, 0.78, 6.89], [6.39, 6.25, 2.23], [0.48, 4.27, 0.7], [8.32, 9.53, 2.56], [4.16, 0.2, 0.67], [10.18, 5.7, 5.1], [5.02, 6.47, 7.33], [8.79, 1.9, 1.65], [10.19, 9.18, 5.76]]}}, "density": {"method": "The volume that VASP's r²SCAN+rVV10 gave after the learned potential's quench.", "known_error": "It was 4% from the measured density (root mean square) in 45 oxide glasses and dense films.", "g_per_cm3": 5.37}, "thermal_conductivity": {"method": "Calculated by the harmonic theory of Allen and Feldman, in r²SCAN+rVV10 without spin, by our plane-wave PAW DFT code. That relaxed the cell's atoms again at its volume, to 0.003 eV/Å, and found its force constants by perturbation theory, at 500 eV and Γ. They were interpolated to 4×4×4 wavevectors, with the long-ranged forces of the Born charges. A mode's diffusivity sums its couplings to the others by the heat flux, and we gave that sum's delta function a Gaussian's standard deviation of 1.2 meV, which is four spacings of the lower half of the modes. The modes have Bose–Einstein statistics, and the structure is frozen at every temperature. Anharmonicity, the long free paths of sound waves, any electrons' heat and a film's interfaces are left out.", "known_error": "It usually reads low, and it failed its check on films. For about 55 bulk oxide glasses at room temperature, it gave a median 0.8 of the measured value, and 0.65 to 1.1 for eight in ten. About a quarter of those were measured as diffusivities, which we multiplied by our own heat capacities. For 19 oxide and nitride films the median was 0.8 too, but that range was 0.5 to 1.6, and it predicted the changes between one laboratory's films no better than assuming none. In–Zn and In–Ga–Zn oxides read 0.45 to 0.75, and no oxide of Hf or Zr could be checked. Other temperatures are nearly unchecked, and the cold values can be much lower still, as Si₃N₄'s was at 100 K.", "at_300_k_w_per_m_k": 0.689, "along_x_y_and_z_at_300_k_w_per_m_k": [0.698, 0.703, 0.667], "by_temperature_w_per_m_k": {"100 K": 0.395, "150 K": 0.517, "200 K": 0.596, "250 K": 0.651, "300 K": 0.689, "400 K": 0.738, "500 K": 0.766, "600 K": 0.784}}, "dielectric_response": {"method": "Perturbation theory in r²SCAN+rVV10 by our DFT code, on a shifted 2×2×2 mesh, with the ions' part from the harmonic modes at Γ. One soft mode can dominate that part in a cell.", "known_error": "These weren't themselves checked against measurements. In 356 oxide cells both constants were a median 2% above those of a method in VASP, whose static constant erred by about 25% against measured oxides. That one was 1.6 to 1.8 times too high for five of nine films with much La or Zr, and only 0.4 to 0.6 of the four highest measured constants, those of Nb₂O₅, SrTa₂O₆, LaLuO₃ and a bismuth borate.", "electronic_dielectric_constant": 3.61, "static_dielectric_constant": 11.8, "mean_born_charges_e": {"In": 3.32, "O": -1.93, "Si": 3.31, "Sn": 4.08}}, "run_times": ["r²SCAN+rVV10 relaxation, perturbation theory with a field and Allen–Feldman sums in our DFT code (100 atoms): 343 s on 16 vCPUs (AMD EPYC)."]}